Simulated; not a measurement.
{"formula": "CoAl", "space_group": "Pm-3m", "property": "relaxed structure and ground state", "method": {"name": "PBE", "program": "dft", "in_general": "The crystal is relaxed with density functional theory in a plane-wave PAW code, using PBE, a GGA functional, with spin. DFT starts from a learned potential's guess (PET-MAD or PET-OMat) where that lies near the starting structure, and from the starting structure too where the guess goes far. A few collinear magnetic orders are tried wherever a moment survives, and the relaxation keeps the starting symmetry unless such an order lowers it. All this is at 0 K, for perfectly ordered crystals, without zero-point energy, spin–orbit coupling, a Hubbard U or long-range dispersion forces."}, "structure": {"cell": {"a": 2.852}, "sites": [["Co", "1a", 0, 0, 0], ["Al", "1b", 0.5, 0.5, 0.5]], "relaxed_in": "PBE", "starting_structure": "a calculated one from the Open Quantum Materials Database", "before_relaxation": {"space_group": "Pm-3m", "cell": {"a": 2.82}, "sites": [["Co", "1a", 0, 0, 0], ["Al", "1b", 0.5, 0.5, 0.5]]}}, "values": {"volume_Å3_per_atom": 11.6, "density_g_per_cm3": 6.15, "formation_energy_eV_per_atom": -0.592, "band_gap_eV": 0.0, "magnetic_order": "none"}, "notes_on_the_results": {"notes": ["Relaxed CoAl: space group Pm-3m, 2 atoms in the primitive cell, 11.60 Å³ per atom, 6.15 g/cm³", "Neighbours: Co has 8 Al at 2.47 Å and 6 Co at 2.85 Å. Al has 8 Co at 2.47 Å and 6 Al at 2.85 Å.", "Formation energy: −0.592 eV per atom, from ferromagnetic hcp Co (space group P6_3/mmc) and fcc Al (space group Fm-3m).", "Magnetism: no moments. No lower state came from starting with parallel or opposed spins.", "Band gap (PBE): none, so it is a metal. The density of states at the Fermi level, averaged over about 0.1 eV, is 0.38 per eV per atom."]}, "run_times": {"this_calculation": ["PBE single point, 10 runs: from 3 s (2 atoms, 500 k-points, spin-polarised) to 6 s (4 atoms, 1,728 k-points, spin-polarised, light settings) on 4 vCPUs (AMD EPYC), summing to 40 s.", "PBE relaxation, 2 runs (2 atoms, 5 steps): 5 s (4,000 k-points) and 7 s (9,826 k-points) on 4 vCPUs (AMD EPYC).", "PBE single point with band energies (2 atoms, 2,048 k-points, bands at 288 k-points): 4 s on 4 vCPUs (AMD EPYC).", "Together these used 3.7 vCPU-minutes."]}}